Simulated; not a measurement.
{"formula": "Ho4Co3Ga16", "space_group": "P4/mmm", "property": "plasma frequency and Fermi velocity", "method": {"name": "r²SCAN", "program": "Our DFT code and BoltzTraP2 26.3.1", "known_error": "In our tests on 28 metals, its plasma frequencies missed the measured ones by 13% in the median and were mostly too high, most of all in the magnets Fe and FeSn, at 1.7 and 2.6 times the measured."}, "notes": ["BoltzTraP2 interpolated the bands from 369 irreducible k-points. The sums over the Fermi surface are at 300 K, without spin–orbit coupling. The plasma frequency is Drude's, unscreened. All electrons are taken to have one mean free path λ, which isn't calculated. Correlations that make electrons heavier are left out.", "The remaining notes are on the crystal's structure and ground state.", "Ho is calculated as trivalent, with its 4f electrons held in the core, so their moment and levels are left out. Its PAW file is pslibrary's, regenerated with an added f projector that was set by agreement with VASP."], "structure": {"cell": {"a": 5.953, "c": 10.958}, "sites": [["Ho", "4i", 0, 0.5, 0.1951], ["Co", "1a", 0, 0, 0], ["Co", "2e", 0, 0.5, 0.5], ["Ga", "2g", 0, 0, 0.2189], ["Ga", "2h", 0.5, 0.5, 0.1936], ["Ga", "4j", 0.2808, 0.2808, 0], ["Ga", "8r", 0.2495, 0.2495, 0.3846]], "relaxed_in": "r²SCAN", "starting_structure": "a calculated one from the Materials Project"}, "values": {"plasma_frequency_eV": 2.74, "rms_fermi_velocity_1e5_m_per_s": 5.67, "resistivity_times_mean_free_path_1e-16_ohm_m2": 39.3, "lowest_plasma_frequency_eV": 1.55, "highest_plasma_frequency_eV": 3.18, "resistivity_times_mean_free_path_along_best_axis_1e-16_ohm_m2": 30.2, "resistivity_times_mean_free_path_along_worst_axis_1e-16_ohm_m2": 97.4}, "ground_state": {"method": "r²SCAN", "program": "our DFT code", "energy_above_hull_meV_per_atom": 0, "magnetic_order_without_4f_moments": "none"}, "notes_on_the_results": {"notes": ["The plasma frequency is 3.18 eV in the ab plane and 1.55 along c, with a root mean square of 2.74. On their own k-mesh, these sums have 0.15 states per eV and atom at the Fermi level.", "The resistivity times λ is 30.2 × 10⁻¹⁶ Ω m² in the ab plane and 97.4 along c, with a harmonic mean of 39.3."]}, "run_times": {"this_property": ["Our DFT code, r²SCAN single point with band energies, 7 runs (23 atoms, 128 k-points): from 16 s (bands at 30 k-points) to 90 s (bands at 320 k-points) on 16 vCPUs (AMD EPYC), summing to 6.0 min.", "BoltzTraP2, band interpolation and Boltzmann transport, 4 runs (23 atoms, 9 bands): from 3 s (30 irreducible k-points) to 4 s (369 irreducible k-points) on 4 vCPUs (AMD EPYC), summing to 14 s.", "Together these used 96 vCPU-minutes."]}}